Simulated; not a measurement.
{"formula": "MgAg3Au4", "space_group": "I4/mmm", "property": "electric field gradients and quadrupole couplings", "method": {"name": "r²SCAN", "program": "dft", "known_error": "These runs use's own PAW data, which differ from the ground state's."}, "notes": ["The gradients are for atoms at rest. Vzz is the tensor's principal value of largest size. A coupling is the size of eQVzz/h, for the isotope's tabulated quadrupole moment Q (Stone, IAEA, INDC(NDS)-0833, 2021). A site's number counts its element's sites in the structure's order.", "Spin–orbit coupling is left out, which can move the gradients at and beside Au. In our tests it moved some heavy elements' by next to nothing, and Bi's in Bi₂Se₃ by over half."], "caution": "Some of these results are doubtful; see the notes after them.", "structure": {"cell": {"a": 4.111, "c": 16.381}, "sites": [["Mg", "2a", 0, 0, 0], ["Ag", "2b", 0, 0, 0.5], ["Ag", "4e", 0, 0, 0.2515], ["Au", "8g", 0, 0.5, 0.1226]], "relaxed_in": "r²SCAN", "starting_structure": "a calculated one from the Alexandria database"}, "values": {"sites": {"Mg": {"Vzz_1e21_V_per_m2": -0.28, "asymmetry": 0.0, "isotope": "25Mg", "quadrupole_coupling_size_MHz": 1.35, "highest_NQR_line_MHz": 0.406}, "Ag1": {"Vzz_1e21_V_per_m2": -5.36, "asymmetry": 0.0}, "Ag2": {"Vzz_1e21_V_per_m2": -1.84, "asymmetry": 0.0}, "Au": {"Vzz_1e21_V_per_m2": -6.23, "asymmetry": 0.93, "Vzz_axis": "at right angles to c", "isotope": "197Au", "quadrupole_coupling_size_MHz": 82.5, "highest_NQR_line_MHz": 46.8}}}, "ground_state": {"method": "r²SCAN", "program": "dft", "energy_above_hull_meV_per_atom": 13, "magnetic_order": "none"}, "notes_on_the_results": {"notes": ["By Löwdin's projections in the DFT code, Au's d orbitals hold 9.79 electrons, and dxy + dx²−y² − (dxz + dyz)/2 − dz² is +0.01, with z along the axis of Vzz. These counts move charge from anions to cations, so they compare only between sites with like neighbours, and to about 0.03 electron. A positive imbalance makes Vzz more positive, but uneven p orbitals, which aren't counted, often outweigh it.", "The gradient at Au is less sure than the known error says. Those of linear gold(I) were 11 to 38% too small, and those of square-planar gold(III) up to 1.9 mm/s off, most of all where the measured one is near zero.", "At Mg, Ag1 and Ag2, a coarser mesh of k-points may change the gradient by up to a quarter, or by 0.04 × 10²¹ V/m² where it is small.", "Where the asymmetry is near 1, Vzz's sign and axis say little."]}, "run_times": {"this_property": ["r²SCAN single point with electric field gradients (8 atoms, 3,087 k-points): 95 s on 4 vCPUs (Intel Xeon).", "r²SCAN single point with electric field gradients on a coarser k-mesh as a check (8 atoms, 1,600 k-points): 36 s on 4 vCPUs (Intel Xeon).", "r²SCAN single point (8 atoms, 675 k-points): 24 s on 4 vCPUs (AMD EPYC).", "Together these used 10 vCPU-minutes."]}}